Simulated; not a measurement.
{"formula": "AgSbS2", "space_group": "C2/c", "property": "point defect", "of": {"defect": "Ag on Sb's site"}, "method": {"name": "HSE06 supercell at one k-point, with the atoms held where r²SCAN left them after a search in PBEsol, and corrected for its size", "program": "VASP 6.6.1, with our DFT code for the band gap and the permittivities, and pydefect 0.10.1 for the correction", "known_error": "This sort of defect wasn't checked systematically, but donors' levels deeper than 0.1 eV were 0.3 eV from measured ones on average, and anion vacancies' 0.5 eV."}, "notes": ["Charges from +2 to −4 were calculated, in a supercell of 80 atoms whose images lie 12.8 Å apart. There, at one mean-value k-point, away from Γ, VASP relaxed 20 defect structures with PBEsol, and then, with r²SCAN, the best at each charge that the defect held. A relaxation stops, often at its first step in the second functional, once it is predicted to gain under 4 meV more in the first or 8 meV in the second, and that gain is counted. One that runs out of steps may have up to 50 meV left. The size correction (after Kumagai and Oba) uses a static permittivity of 11 to 21 by axis.", "Where Ag has a partly filled d or f shell, its levels are less sure, since its structures and spins are r²SCAN's, and a hybrid too can misplace such a shell.", "Only the nearest neighbours are listed, so longer bonds may be left out.", "The remaining notes are on the crystal's structure and ground state.", "r²SCAN puts Cu's and Ag's filled d levels too high, so such a compound's gap is typically 0.6 to 1.1 eV too narrow, and can close."], "caution": "Some of these results are doubtful; see the notes after them.", "values": {"host_band_gap_eV": 2.12, "stable_charges": null, "transition_levels": [{"charges": "+1/0", "above_valence_band_eV": null, "below_conduction_band_eV": null}, {"charges": "0/-2", "above_valence_band_eV": null, "below_conduction_band_eV": null}]}, "structure": {"cell": {"a": 12.796, "b": 4.627, "c": 13.274, "beta": 98.65}, "sites": [["Ag", "4a", 0, 0, 0], ["Ag", "4e", 0, 0.4918, 0.25], ["Sb", "8f", 0.2451, 0.0244, 0.8722], ["S", "8f", 0.1087, 0.3075, 0.4142], ["S", "8f", 0.1439, 0.1522, 0.699]], "relaxed_in": "r²SCAN", "starting_structure": "a measured one from the Crystallography Open Database"}, "ground_state": {"method": "r²SCAN", "program": "our DFT code", "energy_above_hull_meV_per_atom": 0, "magnetic_order": "none"}, "notes_on_the_results": {"notes": ["VASP then ran HSE06 on four of the defect's structures and on the perfect cell, with the atoms held. Those are the states that were stable in r²SCAN or might become so, and the hybrid hasn't tested any other charge. The valence-band top is the perfect cell's highest level, moved by r²SCAN's step from its k-point to the true top, and the gap of 2.1 eV is HSE06's by our DFT code. These values leave out spin–orbit coupling, which narrows the ground state's gap by 0.03 eV.", "A carrier is widely spread in the hybrid. In so small a cell its exchange with itself and the size correction then make its level too deep, so that isn't settled.", "As the Fermi level rises through the gap, the defect's charge seems to go from +1 to 0, then −2. (+1/0) isn't settled, and came out 0.27 eV above the valence-band top and 1.85 eV below the conduction-band bottom. (0/−2) isn't settled: at a charge of −1, the search for a trapped hole found only one that has at most a quarter of its orbital on any one atom, and whose depth this method can't give. Such a carrier can still be a small polaron that one atom shares with its neighbours. By r²SCAN or r²SCAN+rVV10, with the self-interaction taken out, most that we examined had over two thirds of their orbital on seven atoms. Whatever that state's energy, the charges 0 and −2 cross 0.62 eV above the valence-band top and 1.50 eV below the conduction-band bottom. The charge of 0 may not be stable at all, since the state at a charge of −1 may lie lower.", "Counting from the valence-band top, the study from r²SCAN's energies, in the same gap, has (0/−2) unsettled at 0.58 eV.", "At a charge of −2, it has 3 S at 2.47 to 2.57 Å and 1 Ag at 2.98 Å, where Sb had 3 S at 2.45 to 2.53 Å, and lies 1.1 Å off the site. At a charge of 0, it has 3 S at 2.41 to 2.71 Å and 1 Ag at 2.85 Å, where Sb had 3 S at 2.45 to 2.53 Å (of which 1 S is now 3.40 Å away), and lies 1.5 Å off the site, and one Ag atom has moved 1.2 Å off its site. At a charge of +1, with one unpaired electron and 44% of the atoms' spin on one S and one Ag, it has 3 S at 2.39 to 2.72 Å and 1 Ag at 2.92 Å, where Sb had 3 S at 2.45 to 2.53 Å (of which 1 S is now 3.45 Å away), and lies 1.5 Å off the site, and one Ag atom has moved 1.3 Å off its site.", "At a charge of +1 a carrier has a wide orbital, which in so small a cell gains up to 0.07 eV too much by exchange with itself, so it may be bound that much less.", "The remaining notes are on the crystal's structure and ground state.", "Learned potentials relaxed some other structures of this formula and put them higher, and DFT didn't calculate them, so one may still be lower."]}, "run_times": {"this_property": ["Our DFT code, r²SCAN single point (16 atoms, 30 k-points): 12 s on 4 vCPUs (AMD EPYC).", "Our DFT code, HSE06 single point with band energies (16 atoms, 30 k-points, bands at 4 k-points): 2.3 min on 16 vCPUs (AMD EPYC).", "Our DFT code, r²SCAN single point with band energies (16 atoms, 60 k-points, bands at 4 k-points): 20 s on 4 vCPUs (AMD EPYC).", "Our DFT code, r²SCAN DFPT Γ-point phonons, permittivity and Born charges with their ground state (16 atoms, 40 k-points, further k-points of its own for the field's response): 3.3 min on 16 vCPUs (AMD EPYC).", "pydefect, finite-size charge corrections, 29 runs: 2 to 5 s each on 4 vCPUs, summing to 72 s.", "Its runs, timed or not, include those on the perfect crystal, and the semilocal search for the defect's structures."]}}